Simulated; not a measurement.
{"material": "amorphous Co₅₈P₂₅B₁₂Fe₅", "nominal_atomic_percent": {"B": 12.0, "Co": 58.0, "Fe": 5.0, "P": 25.0}, "how_its_cells_were_made": "The learned potential PET-OMat-S 1.0 cooled 4 melts of about 100 atoms (starting temperature 2300 to 2400 K) at 64 to 67 K/ps, with its pressure corrected to DFT's, to 45% of their starting temperature, and then to 300 K in a few ps. VASP, in r²SCAN at one k-point, with collinear spin from a ferromagnetic start, then relaxed each glass's atoms and volume at 0 K. So fast a quench leaves more disorder than a real glass has, and the composition may really crystallise or unmix.", "cell": "Number 3 of 4. One cell's values scatter about the glass's.", "atoms_in_the_cell": {"B": 12, "Co": 57, "Fe": 5, "P": 25}, "structure": {"method": "A learned potential's quench, relaxed in r²SCAN by VASP.", "cubic_cell_side_angstrom": 10.092, "positions_angstrom": {"B": [[2.47, 3.97, 3.13], [4.57, 9.47, 8.31], [5.34, 10.07, 1.16], [5.62, 3.2, 3.27], [7.29, 1.0, 4.71], [6.65, 1.64, 3.16], [5.07, 7.34, 6.32], [2.46, 5.24, 8.59], [4.77, 1.9, 5.95], [2.34, 3.81, 5.0], [4.03, 4.65, 7.86], [7.04, 9.62, 1.06]], "Co": [[0.55, 4.29, 8.22], [2.74, 1.01, 5.52], [8.53, 0.92, 8.95], [5.83, 8.07, 1.72], [5.02, 7.84, 4.21], [1.8, 7.42, 3.45], [2.95, 7.41, 5.75], [6.65, 0.75, 6.72], [3.91, 2.85, 4.22], [2.52, 2.84, 1.46], [2.17, 5.26, 6.59], [9.16, 4.98, 5.89], [4.33, 4.28, 2.21], [2.86, 3.27, 9.03], [8.42, 7.26, 1.82], [7.11, 9.59, 3.15], [7.77, 5.95, 9.57], [5.89, 5.75, 8.01], [2.61, 9.78, 8.33], [0.82, 4.85, 4.04], [3.76, 9.42, 2.31], [1.37, 2.37, 3.74], [9.49, 7.57, 6.67], [0.27, 9.13, 9.13], [8.63, 2.23, 5.8], [4.44, 1.31, 7.84], [0.41, 0.51, 7.17], [6.34, 5.65, 1.54], [3.39, 3.2, 6.58], [1.04, 7.76, 1.07], [6.12, 8.29, 7.77], [1.19, 9.98, 2.55], [7.62, 8.43, 9.73], [5.64, 3.38, 7.36], [9.02, 9.59, 1.34], [7.25, 1.54, 1.08], [4.86, 1.76, 2.12], [8.55, 9.63, 5.36], [1.2, 1.38, 9.71], [8.0, 3.96, 7.93], [0.96, 2.84, 6.16], [3.8, 0.93, 0.06], [3.28, 5.55, 4.19], [6.32, 2.7, 5.02], [4.68, 5.42, 6.03], [4.15, 8.56, 10.0], [0.95, 8.98, 5.12], [4.41, 9.33, 6.31], [7.5, 3.46, 2.77], [9.99, 5.4, 0.53], [5.84, 5.06, 4.02], [1.05, 6.74, 8.58], [4.21, 5.24, 9.87], [2.3, 5.61, 1.82], [6.36, 3.91, 9.79], [6.08, 0.1, 9.39], [9.19, 7.08, 4.21]], "Fe": [[5.13, 0.54, 4.35], [7.01, 6.75, 5.69], [8.91, 1.35, 3.33], [9.95, 3.36, 1.95], [3.69, 7.09, 7.98]], "P": [[9.15, 5.86, 7.93], [8.07, 4.4, 0.96], [9.17, 3.55, 4.12], [7.03, 6.77, 3.4], [2.71, 6.86, 10.09], [6.94, 4.52, 6.05], [0.88, 6.55, 5.4], [6.45, 8.96, 5.5], [0.31, 0.99, 5.03], [4.42, 6.45, 2.49], [5.88, 7.03, 9.8], [1.07, 3.63, 0.12], [9.42, 7.4, 9.92], [2.23, 1.72, 7.68], [8.24, 9.21, 7.7], [9.47, 1.49, 0.81], [1.41, 8.42, 7.24], [2.09, 9.58, 0.45], [6.64, 2.05, 8.81], [3.09, 9.17, 4.42], [0.17, 6.19, 2.48], [9.56, 2.47, 7.81], [4.48, 3.06, 0.38], [9.41, 9.01, 3.35], [2.99, 1.24, 2.98]]}}, "density": {"method": "The volume that VASP's r²SCAN gave after the learned potential's quench.", "known_error": "Against 31 measured amorphous metals it was 3% high on average, and its root-mean-square error in a change was 9%.", "g_per_cm3": 7.34}}